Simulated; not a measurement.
{"material": "Gd₃Si₅ on 4H-SiC(000-1)", "family": "contacts to silicon carbide", "design": {"semiconductor": "4H-SiC", "face": "(000-1)", "contact": "Gd3Si5"}, "name": "Gd₃Si₅ on 4H-SiC(000-1)", "semiconductor": "4H-SiC", "semiconductor_face": "(000-1)", "contact": "Gd3Si5", "contact_structure": "AlB₂ type with ordered vacancies", "contact_space_group": "P-62m", "spin": "none, so any magnetic order is left out", "terminating_element": null, "segregated_element": null, "method": "Periodic cells of alternating semiconductor and contact, each with two interfaces and its own orientation of the contact, which takes the strain. The learned potential PET-MAD chose each cell's endings and arrangement. Our DFT code then relaxed all but the semiconductor's middle in r²SCAN (PAW, 480 eV). A barrier joins r²SCAN's Fermi level to the bulk's HSE06 band edges through the electrostatic potential in that middle, with spin–orbit coupling in the valence edge. It is the named face's, and the interface energy is the mean of that face's and the opposite one's. The interface energy is against the bulk semiconductor and the strained contact, whose strain energy is the learned potential's, at the chemical potentials given, which are in the middle of any range that is left free, and against the pure element for any added atoms. That with no reservoir has each cell at the potentials that favour it least, of those that the two crystals allow. A relaxation has settled once its forces are under 0.12 eV/Å and the next step promises under 0.03 eV, or once they are under 0.35 eV/Å and two steps have gained under 0.03 eV.", "check_against_measurements": {"summary": "This method failed its comparison with measurements on such contacts. Against 8 published barriers of cleanly laid or reacted contacts on bare 6H-SiC, it was 0.39 eV off (root mean square), and 0.18 eV too high on average. Seven more, on oxygen-covered 3C-SiC, were 0.71 eV too low. Over all 15, the difference between two contacts was 0.51 eV off, which is worse than the 0.41 eV of predicting none, and had the right sign in only 12 of 23 pairs that differ by 0.2 eV or more. Most compounds, and interface energies, are unchecked. The calculated gaps are 0.11 to 0.14 eV under the measured ones in Hara's thesis (Kyoto University). So these values are this method's, and aren't known to be a real contact's.", "properties": {}}, "known_limit": "Where our DFT code holds a lanthanide's 4f shell in the core, it uses pslibrary's PAW files with an added f projector. That projector was set by agreement with VASP, so a repeat in VASP isn't wholly independent.", "notes": ["with one cell, the barrier is that of the arrangement found, and another search could give a different one", "on this polar face the barrier is rough, as the potential's slope in the semiconductor's middle is followed in a straight line to the face", "the 4f electrons of Gd are held in the core, as for a trivalent atom", "every interface is clean and at 0 K; the search lets the outer 3 to 4 Å of each crystal mix, which for a reactive metal can take up most or all of the contact, as that may be only 11 Å thick", "the search is short and can miss the lowest arrangement, and the barriers have no image lowering or band bending", "the k-mesh is shifted to leave out the zone's centre, so states at a band's very edge aren't sampled; a negative barrier means that the Fermi level lies in the band, and its size is rough", "VASP supplied the band edges' small steps from the k-mesh to the true extrema, and the spin–orbit shift", "the learned potential was given Y in place of Gd", "the search could add or remove outer atoms, so the element that meets the contact needn't be the one that usually ends this face"], "electron_barrier_eV": 2.32, "hole_barrier_eV": 0.82, "hse06_band_gap_eV": 3.14, "interface_energy_J_per_m2": 1.67, "interface_energy_with_no_reservoir_J_per_m2": 1.67, "values_are": "means over the cells", "cells_without_a_result": 0, "barrier_standard_error_eV": 0.27, "barrier_standard_error_is": "from the 0.27 eV by which such a contact's cells usually scatter", "chemical_potentials_against_the_elements_eV": {"Si": -0.36, "C": -0.36, "Gd": -1.37}, "cells": [{"contact_face": "(11-21)", "contact_strains_percent": [6.0, -0.6], "area_angstrom2": 65.5, "formula": "C72Gd15Si97", "electron_barrier_eV": 2.32, "hole_barrier_eV": 0.82, "interface_energy_J_per_m2": 1.67, "rough_electron_barrier_at_the_opposite_face_eV": 0.95, "k_mesh": [4, 4, 1], "largest_force_eV_per_angstrom": 0.038, "relaxation_settled": true, "thickest_mixed_layer_angstrom": 0.0, "contact_atoms": 40, "contact_atoms_over_3.6_angstrom_from_the_semiconductors": 25, "structure_from_the_learned_potential": {"lattice_angstrom": [[6.152, 5.327, 0.0], [-6.152, 5.327, 0.0], [2.46, -1.78, 35.664]], "species": ["Gd", "Gd", "Gd", "Si", "Si", "Si", "Gd", "Si", "Si", "Gd", "Gd", "Si", "Si", "Si", "Si", "Si", "Si", "Si", "Si", "Si", "Si", "C", "C", "C", "C", "C", "C", "C", "C", "Si", "Si", "Si", "Si", "Si", "Si", "Si", "Si", "C", "C", "C", "C", "C", "C", "C", "C", "Si", "Si", "Si", "Si", "Si", "Si", "Si", "Si", "C", "C", "C", "C", "C", "C", "C", "C", "Si", "Si", "Si", "Si", "Si", "Si", "Si", "Si", "C", "C", "C", "C", "C", "C", "C", "C", "Si", "Si", "Si", "Si", "Si", "Si", "Si", "Si", "C", "C", "C", "C", "C", "C", "C", "C", "Si", "Si", "Si", "Si", "Si", "Si", "Si", "Si", "C", "C", "C", "C", "C", "C", "C", "C", "Si", "Si", "Si", "Si", "Si", "Si", "Si", "Si", "C", "C", "C", "C", "C", "C", "C", "C", "Si", "Si", "Si", "Si", "Si", "Si", "Si", "Si", "C", "C", "C", "C", "C", "C", "C", "C", "Si", "Si", "Si", "Si", "Si", "Si", "Si", "Si", "C", "C", "C", "C", "C", "C", "C", "C", "Si", "Si", "Si", "Si", "Gd", "Gd", "Gd", "Si", "Si", "Si", "Gd", "Gd", "Gd", "Si", "Si", "Si", "Si", "Si", "Si", "Gd", "Gd", "Gd", "Si", "Si", "Si", "Si", "Si"], "cartesian_positions_angstrom": [[-0.0, 4.039, -15.303], [-4.052, 4.062, -15.356], [4.036, 4.059, -15.359], [-4.133, 7.152, -14.903], [4.114, 7.153, -14.918], [0.006, 7.253, -14.795], [-0.012, 0.8, -13.109], [-1.818, 3.241, -12.895], [1.809, 3.237, -12.887], [-1.949, 6.242, -12.821], [1.95, 6.242, -12.828], [-4.111, 4.054, -12.426], [4.103, 4.047, -12.429], [0.002, 5.331, -10.564], [1.54, 2.668, -10.4], [-1.538, 2.669, -10.401], [0.003, 10.629, -10.387], [-1.564, 8.08, -10.371], [1.568, 8.079, -10.371], [-3.162, 5.258, -10.34], [3.165, 5.259, -10.341], [1.57, 6.226, -9.922], [-1.568, 6.226, -9.923], [0.001, 3.579, -9.826], [4.633, 6.226, -9.742], [-4.629, 6.225, -9.739], [0.002, 8.871, -9.729], [-3.042, 3.532, -9.672], [3.045, 3.533, -9.673], [-1.548, 6.217, -7.925], [1.548, 6.217, -7.925], [0.0, 3.564, -7.901], [4.62, 6.224, -7.853], [-4.619, 6.224, -7.852], [0.001, 8.881, -7.849], [-3.065, 3.547, -7.815], [3.066, 3.547, -7.816], [-0.0, 7.088, -7.3], [1.527, 4.456, -7.268], [-1.527, 4.456, -7.269], [0.0, 1.795, -7.252], [3.069, 7.093, -7.249], [-3.069, 7.094, -7.248], [4.615, 4.445, -7.242], [-4.615, 4.444, -7.242], [0.0, 1.785, -5.35], [1.532, 4.448, -5.356], [-4.615, 4.442, -5.344], [-3.071, 7.098, -5.347], [4.616, 4.442, -5.344], [3.072, 7.098, -5.348], [-1.531, 4.448, -5.356], [0.001, 7.097, -5.368], [-4.615, 6.218, -4.723], [3.073, 3.553, -4.731], [-3.072, 3.553, -4.731], [-1.534, 6.217, -4.726], [0.001, 8.873, -4.729], [4.616, 6.218, -4.723], [0.0, 3.557, -4.726], [1.535, 6.217, -4.726], [-4.614, 6.215, -2.832], [3.076, 3.552, -2.832], [-3.076, 3.552, -2.832], [-1.538, 6.215, -2.832], [0.0, 8.879, -2.832], [4.614, 6.215, -2.832], [0.0, 3.552, -2.832], [1.538, 6.215, -2.832], [-3.076, 5.327, -2.209], [-1.538, 7.991, -2.209], [-1.538, 2.664, -2.209], [0.0, 5.327, -2.209], [1.538, 7.991, -2.209], [0.0, 0.0, -2.209], [1.538, 2.664, -2.209], [3.076, 5.327, -2.209], [-3.076, 5.327, -0.315], [-1.538, 7.991, -0.315], [-1.538, 2.664, -0.315], [0.0, 5.327, -0.315], [1.538, 7.991, -0.315], [0.0, 0.0, -0.315], [1.538, 2.664, -0.315], [3.076, 5.327, -0.315], [-4.614, 6.215, 0.315], [3.076, 3.552, 0.315], [-3.076, 3.552, 0.315], [-1.538, 6.215, 0.315], [0.0, 8.879, 0.315], [4.614, 6.215, 0.315], [0.0, 3.552, 0.315], [1.538, 6.215, 0.315], [-4.614, 6.215, 2.203], [3.076, 3.552, 2.203], [-3.076, 3.552, 2.203], [-1.538, 6.215, 2.203], [0.0, 8.879, 2.203], [4.614, 6.215, 2.203], [0.0, 3.552, 2.203], [1.538, 6.215, 2.203], [0.0, 1.776, 2.826], [1.538, 4.44, 2.826], [-4.614, 4.44, 2.826], [-3.076, 7.103, 2.826], [4.614, 4.44, 2.826], [3.076, 7.103, 2.826], [-1.538, 4.44, 2.826], [0.0, 7.103, 2.826], [-0.001, 1.772, 4.726], [1.541, 4.438, 4.726], [-4.617, 4.437, 4.726], [-3.076, 7.103, 4.727], [4.613, 4.44, 4.726], [3.076, 7.099, 4.726], [-1.538, 4.444, 4.726], [0.0, 7.104, 4.726], [-4.615, 6.212, 5.354], [3.081, 3.549, 5.356], [-3.075, 3.549, 5.347], [-1.537, 6.222, 5.359], [-0.006, 8.877, 5.355], [4.613, 6.213, 5.358], [-0.001, 3.55, 5.346], [1.537, 6.213, 5.355], [-0.004, 3.55, 7.235], [-3.075, 3.547, 7.237], [3.087, 3.555, 7.256], [-0.014, 8.882, 7.255], [-1.537, 6.229, 7.258], [1.534, 6.204, 7.253], [-4.615, 6.203, 7.252], [4.613, 6.202, 7.263], [1.544, 2.666, 7.831], [1.525, 7.992, 7.842], [-3.061, 5.321, 7.845], [-1.538, 2.661, 7.856], [-0.015, 5.32, 7.857], [3.069, 5.32, 7.871], [0.0, 10.643, 7.877], [-1.537, 7.998, 7.934], [1.562, 2.624, 9.714], [1.507, 7.951, 9.728], [-3.053, 5.326, 9.746], [-1.537, 2.614, 9.76], [-0.023, 5.321, 9.764], [3.058, 5.352, 9.801], [0.013, 0.027, 9.813], [-1.535, 7.978, 9.895], [-4.58, 6.212, 10.318], [-3.098, 3.519, 10.313], [1.506, 6.211, 10.344], [0.021, 3.512, 10.336], [4.608, 6.204, 10.361], [3.046, 3.551, 10.445], [-1.54, 6.199, 10.489], [0.029, 8.89, 10.493], [-3.492, 3.42, 12.148], [0.417, 3.37, 12.184], [2.794, 3.988, 12.372], [0.316, 9.353, 12.434], [-3.544, 6.431, 12.46], [0.451, 6.428, 12.502], [4.564, 6.418, 12.743], [-1.552, 4.125, 13.18], [2.441, 5.456, 14.67], [-1.629, 5.737, 14.788], [-1.661, 8.637, 14.987], [-3.633, 3.189, 15.123], [0.399, 3.256, 15.225], [-3.877, 6.185, 15.483], [0.466, 6.335, 15.671], [4.543, 6.235, 15.646], [2.491, 2.397, 17.284], [0.772, 7.906, 17.428], [-1.922, 2.505, 17.409], [2.46, 5.411, 17.765], [-5.776, 5.483, 17.726], [-1.608, 5.48, 17.757], [0.357, 3.094, 18.117], [-1.534, 8.432, 18.044], [-3.71, 4.441, 19.67], [0.436, 4.584, 19.92], [4.48, 4.563, 19.892]]}, "structure_relaxed_in_r2scan": {"lattice_angstrom": [[6.152, 5.327, 0.0], [-6.152, 5.327, 0.0], [2.43, -1.79, 35.711]], "species": ["Gd", "Gd", "Gd", "Si", "Si", "Si", "Gd", "Si", "Si", "Gd", "Gd", "Si", "Si", "Si", "Si", "Si", "Si", "Si", "Si", "Si", "Si", "C", "C", "C", "C", "C", "C", "C", "C", "Si", "Si", "Si", "Si", "Si", "Si", "Si", "Si", "C", "C", "C", "C", "C", "C", "C", "C", "Si", "Si", "Si", "Si", "Si", "Si", "Si", "Si", "C", "C", "C", "C", "C", "C", "C", "C", "Si", "Si", "Si", "Si", "Si", "Si", "Si", "Si", "C", "C", "C", "C", "C", "C", "C", "C", "Si", "Si", "Si", "Si", "Si", "Si", "Si", "Si", "C", "C", "C", "C", "C", "C", "C", "C", "Si", "Si", "Si", "Si", "Si", "Si", "Si", "Si", "C", "C", "C", "C", "C", "C", "C", "C", "Si", "Si", "Si", "Si", "Si", "Si", "Si", "Si", "C", "C", "C", "C", "C", "C", "C", "C", "Si", "Si", "Si", "Si", "Si", "Si", "Si", "Si", "C", "C", "C", "C", "C", "C", "C", "C", "Si", "Si", "Si", "Si", "Si", "Si", "Si", "Si", "C", "C", "C", "C", "C", "C", "C", "C", "Si", "Si", "Si", "Si", "Gd", "Gd", "Gd", "Si", "Si", "Si", "Gd", "Gd", "Gd", "Si", "Si", "Si", "Si", "Si", "Si", "Gd", "Gd", "Gd", "Si", "Si", "Si", "Si", "Si"], "cartesian_positions_angstrom": [[-0.009, 4.146, -15.36], [-4.038, 4.143, -15.347], [4.046, 4.136, -15.355], [-4.13, 7.213, -14.896], [4.136, 7.211, -14.903], [0.009, 7.298, -14.85], [0.008, 0.92, -13.027], [-1.894, 3.279, -12.904], [1.9, 3.285, -12.902], [-1.935, 6.295, -12.847], [1.941, 6.292, -12.845], [-4.16, 4.095, -12.435], [4.168, 4.096, -12.44], [-0.001, 5.33, -10.597], [1.548, 2.654, -10.416], [-1.55, 2.653, -10.413], [-0.001, 10.603, -10.367], [-1.553, 8.061, -10.378], [1.552, 8.062, -10.377], [-3.166, 5.249, -10.354], [3.164, 5.248, -10.356], [1.571, 6.212, -9.904], [-1.572, 6.212, -9.903], [-0.001, 3.56, -9.844], [4.626, 6.215, -9.736], [-4.629, 6.216, -9.736], [-0.0, 8.853, -9.705], [-3.05, 3.519, -9.678], [3.049, 3.518, -9.679], [-1.551, 6.208, -7.925], [1.549, 6.208, -7.926], [-0.001, 3.557, -7.915], [4.619, 6.218, -7.852], [-4.62, 6.219, -7.851], [-0.001, 8.869, -7.842], [-3.066, 3.536, -7.824], [3.065, 3.536, -7.825], [-0.0, 7.078, -7.289], [1.528, 4.445, -7.27], [-1.528, 4.445, -7.269], [-0.001, 1.79, -7.248], [3.069, 7.087, -7.241], [-3.07, 7.087, -7.24], [4.612, 4.436, -7.239], [-4.613, 4.436, -7.239], [-0.0, 1.782, -5.35], [1.531, 4.443, -5.359], [-4.615, 4.439, -5.344], [-3.071, 7.094, -5.346], [4.614, 4.438, -5.344], [3.07, 7.094, -5.347], [-1.531, 4.444, -5.358], [-0.0, 7.088, -5.366], [-4.615, 6.215, -4.724], [3.071, 3.55, -4.732], [-3.072, 3.55, -4.732], [-1.535, 6.212, -4.726], [-0.0, 8.868, -4.732], [4.615, 6.215, -4.724], [-0.0, 3.554, -4.727], [1.535, 6.212, -4.726], [-4.614, 6.215, -2.832], [3.076, 3.552, -2.832], [-3.076, 3.552, -2.832], [-1.538, 6.215, -2.832], [0.0, 8.879, -2.832], [4.614, 6.215, -2.832], [0.0, 3.552, -2.832], [1.538, 6.215, -2.832], [-3.076, 5.327, -2.209], [-1.538, 7.991, -2.209], [-1.538, 2.664, -2.209], [0.0, 5.327, -2.209], [1.538, 7.991, -2.209], [0.0, 0.0, -2.209], [1.538, 2.664, -2.209], [3.076, 5.327, -2.209], [-3.076, 5.327, -0.315], [-1.538, 7.991, -0.315], [-1.538, 2.664, -0.315], [0.0, 5.327, -0.315], [1.538, 7.991, -0.315], [0.0, 0.0, -0.315], [1.538, 2.664, -0.315], [3.076, 5.327, -0.315], [-4.614, 6.215, 0.315], [3.076, 3.552, 0.315], [-3.076, 3.552, 0.315], [-1.538, 6.215, 0.315], [0.0, 8.879, 0.315], [4.614, 6.215, 0.315], [0.0, 3.552, 0.315], [1.538, 6.215, 0.315], [-4.614, 6.215, 2.203], [3.076, 3.552, 2.203], [-3.076, 3.552, 2.203], [-1.538, 6.215, 2.203], [0.0, 8.879, 2.203], [4.614, 6.215, 2.203], [0.0, 3.552, 2.203], [1.538, 6.215, 2.203], [0.0, 1.776, 2.826], [1.538, 4.44, 2.826], [-4.614, 4.44, 2.826], [-3.076, 7.103, 2.826], [4.614, 4.44, 2.826], [3.076, 7.103, 2.826], [-1.538, 4.44, 2.826], [0.0, 7.103, 2.826], [-0.0, 1.77, 4.725], [1.543, 4.434, 4.726], [-4.617, 4.435, 4.726], [-3.075, 7.101, 4.726], [4.615, 4.438, 4.724], [3.078, 7.098, 4.725], [-1.537, 4.441, 4.724], [0.002, 7.101, 4.725], [-4.613, 6.209, 5.35], [3.085, 3.546, 5.353], [-3.074, 3.548, 5.341], [-1.536, 6.221, 5.354], [-0.006, 8.873, 5.352], [4.615, 6.211, 5.353], [0.001, 3.549, 5.341], [1.539, 6.209, 5.349], [-0.002, 3.546, 7.228], [-3.069, 3.544, 7.229], [3.091, 3.551, 7.253], [-0.009, 8.878, 7.25], [-1.533, 6.226, 7.252], [1.541, 6.201, 7.247], [-4.615, 6.201, 7.247], [4.616, 6.198, 7.257], [1.546, 2.665, 7.828], [1.532, 7.992, 7.832], [-3.058, 5.318, 7.838], [-1.534, 2.66, 7.853], [-0.012, 5.316, 7.847], [3.075, 5.313, 7.867], [0.003, 10.637, 7.871], [-1.532, 7.995, 7.933], [1.559, 2.622, 9.707], [1.52, 7.946, 9.712], [-3.054, 5.318, 9.727], [-1.531, 2.605, 9.755], [-0.018, 5.317, 9.742], [3.069, 5.336, 9.792], [0.011, 0.011, 9.799], [-1.533, 7.972, 9.897], [-4.588, 6.205, 10.298], [-3.092, 3.514, 10.314], [1.519, 6.207, 10.314], [0.025, 3.516, 10.338], [4.613, 6.193, 10.353], [3.045, 3.54, 10.466], [-1.537, 6.189, 10.483], [0.044, 8.874, 10.496], [-3.49, 3.387, 12.139], [0.427, 3.312, 12.175], [2.768, 4.013, 12.392], [0.336, 9.348, 12.428], [-3.478, 6.436, 12.415], [0.44, 6.375, 12.467], [4.608, 6.381, 12.737], [-1.55, 4.095, 13.21], [2.44, 5.515, 14.708], [-1.656, 5.742, 14.776], [-1.698, 8.638, 15.066], [-3.662, 3.232, 15.103], [0.412, 3.308, 15.233], [-3.873, 6.237, 15.518], [0.453, 6.359, 15.647], [4.516, 6.314, 15.645], [2.458, 2.449, 17.322], [0.597, 7.946, 17.382], [-1.874, 2.562, 17.42], [2.416, 5.48, 17.841], [-5.792, 5.561, 17.794], [-1.611, 5.562, 17.803], [0.356, 3.191, 18.137], [-1.612, 8.538, 18.101], [-3.729, 4.515, 19.778], [0.399, 4.633, 19.968], [4.467, 4.629, 19.956]]}}], "run_times": ["structure search with the learned potential PET-MAD, 2 runs (172 to 184 atoms): 619 to 1,090 s each on 16 vCPUs (AMD EPYC).", "r²SCAN relaxation in our DFT code (184 atoms): 182 s on 16 vCPUs (AMD EPYC).", "r²SCAN single point in our DFT code (184 atoms): 394 s on 16 vCPUs (AMD EPYC)."]}